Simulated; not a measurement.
{"formula": "CsAl(SO4)2", "space_group": "P-3m1", "property": "Bader charges", "method": {"name": "r²SCAN, with Bader's analysis of the density", "program": "our DFT code", "known_error": "In our tests on over 100 crystals, our DFT code's and VASP's mean charges of an element differed by 0.01 e in the median, and by about 0.3 e at most, in perchlorates, where our DFT code's match a calculation with all the electrons."}, "notes": ["Sites are numbered by element in the order of the structure's list, and are given only where an element's atoms differ by 0.05 e or more.", "A Bader charge is not an oxidation state: in a salt it's usually smaller, and in an alloy it also counts how the atoms share the space.", "Our own script averages the atoms' charges, and gives any maximum of the density on a bond between two like atoms of a non-metal or metalloid to those atoms.", "The remaining notes are on the crystal's structure and ground state.", "The gap in r²SCAN is typically 20 to 30% too narrow, by our tests."], "structure": {"cell": {"a": 5.01, "c": 8.535}, "sites": [["Cs", "1a", 0, 0, 0], ["Al", "1b", 0, 0, 0.5], ["S", "2d", "1/3", "2/3", 0.3111], ["O", "2d", "1/3", "2/3", 0.1412], ["O", "6i", 0.1731, 0.8269, 0.3687]], "relaxed_in": "r²SCAN", "starting_structure": "a calculated one from the Materials Cloud three-dimensional crystals database, as copied in the data set Massive Atomic Diversity"}, "values": {"mean_charges_e": {"Cs": 0.93, "Al": 2.65, "S": 4.18, "O": -1.49}, "charges_of_unlike_sites_e": {"O1": -1.44, "O2": -1.51}, "mean_basin_volumes_Å3": {"Cs": 35.6, "Al": 3.1, "S": 3.4, "O": 15.8}}, "ground_state": {"method": "r²SCAN", "program": "our DFT code", "energy_above_hull_meV_per_atom": 31, "magnetic_order": "none"}, "notes_on_the_results": {"notes": ["The basins leave out 7% of the cell, where the density is under 0.001 electrons per bohr³.", "The remaining notes are on the crystal's structure and ground state.", "The crystal lies 31 meV per atom above another structure of this formula, one from OQMD in space group P-3."]}, "run_times": {"this_property": ["Our DFT code, r²SCAN single point with Bader charges (12 atoms, 243 k-points): 16 s on 4 vCPUs (AMD EPYC)."]}}